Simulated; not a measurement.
{"formula": "Na3In2GaO6", "space_group": "C2/m", "property": "Bader charges", "method": {"name": "r²SCAN, with Bader's analysis of the density", "program": "our DFT code", "known_error": "In our tests on over 100 crystals, our DFT code's and VASP's mean charges of an element differed by 0.01 e in the median, and by about 0.3 e at most, in perchlorates, where our DFT code's match a calculation with all the electrons."}, "notes": ["A Bader charge is not an oxidation state: in a salt it's usually smaller, and in an alloy it also counts how the atoms share the space.", "Our own script averages the atoms' charges, and gives any maximum of the density on a bond between two like atoms of a non-metal or metalloid to those atoms.", "The remaining notes are on the crystal's structure and ground state.", "The gap in r²SCAN is typically 20 to 30% too narrow, by our tests."], "values": {"mean_charges_e": {"Na": 0.87, "In": 1.88, "Ga": 1.93, "O": -1.38}, "mean_basin_volumes_Å3": {"Na": 7.9, "In": 11.7, "Ga": 7.5, "O": 14.2}}, "structure": {"cell": {"a": 5.467, "b": 9.477, "c": 5.701, "beta": 108.65}, "sites": [["Na", "2a", 0, 0, 0], ["Na", "4g", 0, 0.336, 0], ["In", "4h", 0, 0.1669, 0.5], ["Ga", "2d", 0, 0.5, 0.5], ["O", "4i", 0.2561, 0, 0.7058], ["O", "8j", 0.2263, 0.3431, 0.7091]], "relaxed_in": "r²SCAN", "starting_structure": "a calculated one from the Alexandria database"}, "ground_state": {"method": "r²SCAN", "program": "our DFT code", "energy_above_hull_meV_per_atom": 24, "magnetic_order": "none"}, "run_times": {"this_property": ["Our DFT code, r²SCAN single point with Bader charges (12 atoms, 294 k-points): 36 s on 4 vCPUs (Intel Xeon)."]}}